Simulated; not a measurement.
{"formula": "In5Bi2Te", "space_group": "Cm", "property": "surface energy and work function", "of": {"face": "(0 0 1)", "terminations": ["2 Bi, with In at 0.27 Å beneath it as cut", "In, with Te at 0.64 Å beneath it as cut"]}, "method": {"name": "r²SCAN+rVV10 on a slab", "program": "dft", "known_error": "In our r²SCAN tests, work functions were 0.2 eV too low on average and up to 0.7 (37 faces of 16 crystals), and five elements' mean surface energies within 21% of measurement; compounds' are untested."}, "notes": ["The surface stress is rough: in our test on one face of a metal, it went from 0.8 to 1.9 N/m with the mesh and the thickness.", "The slab's two sides differ, so its energy and stress are their means, and any pair of numbers is in the order of the terminations.", "The slab is bare and stoichiometric. A learned potential (PET-OMat) chose its cut and starting positions, from which r²SCAN+rVV10 relaxed it, with its middle held. A reconstruction may have been missed, and no other thickness was tried.", "The values leave out spin–orbit coupling."], "caution": "The crystal's structure or ground state is in some doubt; see the notes after the results.", "values": {"mean_surface_energy_J_per_m2": 0.41, "work_function_eV": [4.18, 4.02], "mean_tensile_surface_stress_averaged_over_directions_N_per_m": 0.7, "outer_atoms_move_out_from_slab_middle_A": [{"Bi": 0.07}, {"In": -0.17}]}, "structure": {"cell": {"a": 6.726, "b": 12.148, "c": 6.58, "beta": 120.36}, "sites": [["In", "2a", 0, 0, 0], ["In", "2a", 0.0185, 0, 0.503], ["In", "2a", 0.5094, 0, 0.9249], ["In", "4b", 0.0085, 0.2434, 0.3708], ["Bi", "4b", 0.0087, 0.2471, 0.8775], ["Te", "2a", 0.5139, 0, 0.3897]], "relaxed_in": "r²SCAN+rVV10", "starting_structure": "a calculated one from the Alexandria database", "slab": {"atoms": 24, "thickness_A": 17.0, "surface_cell": {"a": 6.73, "b": 6.94, "gamma": 119.0}}}, "ground_state": {"method": "r²SCAN+rVV10", "program": "dft", "energy_above_hull_meV_per_atom": 45, "magnetic_order": "none"}, "notes_on_the_results": {"notes": ["The cut breaks 9.8 In–Bi (3.33 Å) and 4.9 In–In (3.06 to 3.34 Å) bonds per nm², besides 4.9 In–Te (3.54 to 3.68 Å) contacts, for the two new faces together.", "Another cut of this face gives 0.46 J/m², as the mean of its two sides.", "The remaining notes are on the crystal's structure and ground state.", "The crystal's relaxation moved far from the starting structure."]}, "run_times": {"this_property": ["The learned potential PET-OMat, first guess at the structure, which DFT may not use (8 atoms): 9 s on 4 vCPUs (Intel Xeon).", "The learned potential PET-OMat, screening and relaxations of candidate slabs, 3 runs (at most 112 atoms): from 59 s (1 face) to 4.8 min (14 faces) on 16 vCPUs, summing to 6.8 min.", "r²SCAN+rVV10 relaxation in a fixed cell, 6 runs (cell with vacuum): from 57 s (24 atoms, 36 k-points, 6 steps) to 3.5 min (48 atoms, 24 k-points, 10 steps) on 16 vCPUs, summing to 16 min.", "r²SCAN+rVV10 relaxation in a fixed cell (48 atoms, 24 k-points, cell with vacuum, 10 steps): 14 s on one H100 GPU.", "r²SCAN+rVV10 single point, 4 runs: from 46 s (8 atoms, 972 k-points) to 8.3 min (16 atoms, 468 k-points) on 4 vCPUs, summing to 14 min.", "r²SCAN+rVV10 single point (48 atoms, 40 k-points, cell with vacuum): 11 s on one H100 GPU.", "r²SCAN+rVV10 single point, 8 runs: from 41 s (24 atoms, 81 k-points, cell with vacuum) to 5.3 min (48 atoms, 36 k-points, cell with vacuum) on 16 vCPUs, summing to 22 min.", "Together these used 13 vCPU-hours and 25 s of an H100.", "These runs were for 7 cuts of its faces together."]}}